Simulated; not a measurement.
{"title": "On bare monoclinic ZrO₂(-111), one Zr atom takes 1 dmae", "sort": "removal by an acid", "process": "A model of a step in thermal atomic layer etching. Materials and reagents are varied systematically, so this pair needn't be a known or workable etch.", "surface": "bare monoclinic ZrO₂(-111). The reacting atom is one of the top Zr atoms, chosen for its low coordination. It starts with 6 O as neighbours.", "notation": "Each energy is that of its equation's right side less the left, so it's negative where energy is released. What isn't in square brackets is a gas. dmae is 2-dimethylaminoethoxide.", "series": [{"series": "On oxides, a metal atom takes 1 dmae", "what_changes": "the surface", "here": "bare monoclinic ZrO₂(-111)"}, {"series": "On bare monoclinic ZrO₂(-111), one Zr atom takes 1 of an anionic ligand", "what_changes": "the ligand", "here": "dmae"}, {"series": "On bare monoclinic ZrO₂(-111), one Zr atom takes one dmae after another", "what_changes": "their number", "here": 1}], "method": {"slab": "The slab was cut from the bulk crystal, with 3 trilayers, of which the lowest is held. Its back is bare and relaxed. For this record DFT relaxed all but the 36 held atoms of the slab's 108 (Zr₃₆O₇₂), in a periodic cell of 11.97 by 12.18 Å at 114° (1.33 nm²) that is 27.5 Å high.", "dft": "Plane-wave PAW DFT in our DFT code, with a cutoff of 570 eV (around which the plane waves fade out), the Γ point alone, Gaussian smearing of 0.02 eV and a dipole correction. Each gas is one molecule in a box, at the same cutoff. Structures were converged on r²SCAN+rVV10's own forces, to 0.03 eV/Å unless a doubt says otherwise, by our optimiser, in which a learned potential only chooses the next point. Each energy is then a single point with a search for lower electronic states, magnetic ones included. The values in HSE06-D3(BJ), rev-vdW-DF2, RPBE and ωB97M-V are such single points on r²SCAN+rVV10's structures, and not those methods' own minima or saddles. RPBE has no dispersion term, so can put a state that dispersion binds, as it does a large adsorbed molecule, far too high.", "search": "Each changed surface was searched with the potential PET-MAD-S 1.6, learned from r²SCAN without spin, with D3(BJ) added, in 576 relaxations from random starts, short hot dynamics, ligands placed anew, hops of anions and hops of protons. Only forms in which every ligand is whole and bonded to the reacting atom, and no other metal atom has moved by over 1.6 Å, were counted. Those counts include a deeper search, from new starts and with more moves of anions, for the surface with 1 dmae on its Zr atom and 1 H on its O atoms. Molecules' shapes and spins were searched with the learned potential OrbMol-v2. DFT relaxed the lowest one or few of each, and its own lowest is given. A lower form may exist."}, "known_errors": ["This sort missed our check against whether acetylacetone etches oxide powders continuously, a little or not at all, which tests only an order. Over 9 cases, the energy of an atom's whole removal from one flat face in r²SCAN+rVV10 put 7 of 20 like pairs (35%) in the measured order, where the mark was 75% and chance gives 50%. So these energies alone don't tell which oxides an acid etches. No other acid was tested. Split afterwards, 4 of 6 pairs of one valence were right, but only 3 of the other 14. The likely reason is that these energies lack the entropy of the gas that is used up, and so favour a metal that takes more ligands.", "A search with twice the effort and another seed led DFT to a form of one of the changed surfaces over 0.1 eV lower in 11 of 46 repeated cases (by up to 1.33 eV). Those repeats were made without any deeper search. On halides, slabs with 1.5 to 2.1 times the atoms changed 12 cases' energies by 0.076 eV on average (2.1% of their mean size), and by at most 0.22. VASP, on the same structures and where it found the same total moments, changed 26 cases' energies by 0.035 eV on average (1.3% of their mean size), and by at most 0.18. A finer k-mesh changed 24 cases' energies by 0.007 eV on average (0.2% of their mean size), and by at most 0.08.", "With two or more ligands on the atom, one search alone can miss a far lower form. ", "Molecules and crystals passed our check of the changes between like cases, against measured or tabulated enthalpies, which include the vibrations that these energies lack. r²SCAN+rVV10's mean errors, with their shares of the enthalpies' mean size, were 0.17 eV (5%) for 19 sublimations of halides, 0.10 eV (9%) for 13 gaseous dimers and adducts, 0.31 eV (33%) for 9 gas reactions that each exchange two to four F for Cl (half of it from InF₃ alone) and 0.33 eV (35%) for 4 reactions that form gaseous acetylacetonates. In the first two groups its values mostly lie above the enthalpies. On r²SCAN+rVV10's structures the four shares were 4, 8, 50 and 52% in HSE06-D3(BJ); 11, 10, 39 and 46% in rev-vdW-DF2; 43, 42, 41 and 53% in RPBE; 4, 5, 35 and 24% in ωB97M-V.", "Energies are electronic ones, extrapolated to no smearing, with no zero-point, thermal or entropy terms and no spin–orbit coupling. They hold for this slab and coverage, and the slab's size wasn't varied for this case.", "These are differences between minima. No barrier was calculated, nor any decomposition of the ligands, and each gas is the one written molecule, though some would condense or form larger ones."], "values": [{"quantity": "energy to take up the last ligand from its acid", "definition": "[the starting surface] + Hdmae → [the surface with 1 dmae on its Zr atom and 1 H on its O atoms]", "eV": {"r²SCAN+rVV10": -2.85, "HSE06-D3(BJ)": -2.81, "rev-vdW-DF2": -2.51, "RPBE": -0.9, "ωB97M-V": -3.01}, "agreement": "The 4 methods with dispersion agree on the sign, and span 0.50 eV, or 18% of r²SCAN+rVV10's value. RPBE, without dispersion, has the same sign as r²SCAN+rVV10."}], "notes": ["With 1 dmae, 1 of the surface's own O has changed site. That state's energy includes this, on which the methods can differ much."], "states": {"about": "All of these are r²SCAN+rVV10's, unless a key names another method. An atom's number is its place in the cell, and a bonded neighbour is any atom within about 1.3 times the sum of the covalent radii. A slab's gap and edges are those of the whole thin slab at its k-points, surface states and underside included, so they aren't the material's own. The dipole is the whole cell's, and is positive where its positive end is on top. Numbers differ from state to state. Positions are those of the reacting atom, its ligands and their bonded neighbours, or of the atoms around a vacancy, with the vacuum along +z.", "each": [{"state": "the starting surface", "formula": "Zr₃₆O₇₂", "bonded_neighbours_Å": {"Zr99": "O106 1.98, O75 2.00, O96 2.13, O78 2.26, O105 2.27, O102 2.28"}, "bonds_that_tie_it_to_the_surface_Å": {"Zr99": [1.98, 2.0, 2.13, 2.26, 2.27, 2.28]}, "bader_charges_e": {"Zr99": 2.65}, "gap_eV": {"r²SCAN+rVV10": 4.17, "HSE06-D3(BJ)": 5.26}, "band_edges_from_the_vacuum_eV": {"r²SCAN+rVV10": {"highest_filled": -6.88, "lowest_empty": -2.71}, "HSE06-D3(BJ)": {"highest_filled": -7.57, "lowest_empty": -2.31}}, "dipole_e_Å": 0.0, "positions_Å": "O75 -0.26 2.79 12.31; O78 -3.07 3.64 12.66; O96 0.11 5.24 13.88; Zr99 -1.19 3.55 13.91; O102 -2.42 1.66 14.27; O105 -2.34 5.45 14.36; O106 0.34 2.67 14.81"}, {"state": "the surface with 1 dmae on its Zr atom and 1 H on its O atoms", "formula": "Zr₃₆C₄H₁₁NO₇₃", "other_starts_relaxed_by_dft_lie_higher_by_eV": [0.0, 0.16, 0.23, 0.3, 0.34], "bonded_neighbours_Å": {"Zr99": "O75 2.06, O96 2.12, O78 2.15, O105 2.18, O109 2.21, O102 2.30, N112 2.46", "H125": "O106 0.96"}, "bonds_that_tie_it_to_the_surface_Å": {"Zr99": [2.06, 2.12, 2.15, 2.18, 2.3]}, "ligands'_bonds_to_metal_atoms_Å": ["dmae: O109–Zr82 2.15, O109–Zr99 2.21, N112–Zr99 2.46"], "rise_from_its_starting_place_Å": 0.03, "bader_charges_e": {"Zr99": 2.67, "O109": -1.25, "N112": -1.08, "sum over the ligands": -0.62}, "gap_eV": {"r²SCAN+rVV10": 4.14, "HSE06-D3(BJ)": 5.23}, "band_edges_from_the_vacuum_eV": {"r²SCAN+rVV10": {"highest_filled": -5.89, "lowest_empty": -1.75}, "HSE06-D3(BJ)": {"highest_filled": -6.57, "lowest_empty": -1.34}}, "dipole_e_Å": 0.73, "positions_Å": "O75 -0.24 2.73 12.40; O78 -3.01 3.64 12.67; Zr82 1.54 1.77 13.25; O96 0.12 5.25 13.95; Zr99 -1.27 3.64 13.94; O102 -2.39 1.66 14.28; O105 -2.36 5.50 14.32; O106 2.92 6.87 15.23; O109 0.47 2.67 14.88; C110 0.57 2.35 16.25; C111 -0.82 2.42 16.86; N112 -1.52 3.63 16.39; C113 -0.91 4.84 16.96; C114 -2.93 3.58 16.80; H115 0.96 1.33 16.39; H116 1.26 3.04 16.74; H117 -1.41 1.57 16.52; H118 -0.77 2.41 17.96; H119 0.11 4.95 16.60; H120 -1.49 5.71 16.66; H121 -0.90 4.77 18.06; H122 -3.39 2.67 16.42; H123 -3.01 3.57 17.90; H124 -3.46 4.45 16.42; H125 2.48 7.62 15.64"}, {"state": "Hdmae", "formula": "C₄H₁₁NO", "bonded_neighbours_Å": {"H1": "O2 0.97"}, "bader_charges_e": {"H1": 0.57, "O2": -1.14, "N5": -1.05}}]}, "run_times": ["r²SCAN+rVV10 relaxation in our DFT code, with the learned potential PET-MAD choosing the steps, 7 runs (108 to 125 atoms): 32 to 224 s each on 16 vCPUs (AMD EPYC, Intel Xeon).", "r²SCAN+rVV10 single point in our DFT code, with a search for lower electronic states, 7 runs (108 to 125 atoms): 66 to 216 s each on 16 vCPUs (AMD EPYC, AMD EPYC 9755, Intel Xeon, Intel Xeon 6975P-C).", "search for low forms with the learned potential PET-MAD and D3(BJ), 3 runs (111 to 125 atoms): 1,703 to 3,870 s each on 16 vCPUs (AMD EPYC, Intel Xeon).", "search for low forms with the learned potential PET-MAD and D3(BJ), 2 runs (108 to 111 atoms): 1,792 to 2,085 s each on 32 vCPUs (AMD EPYC, Intel Xeon).", "rev-vdW-DF2 single point in our DFT code, with a search for lower electronic states, 2 runs (108 to 125 atoms): 32 to 86 s each on 16 vCPUs (AMD EPYC, Intel Xeon 6975P-C).", "RPBE single point in our DFT code, with a search for lower electronic states, 2 runs (108 to 125 atoms): 24 to 44 s each on 16 vCPUs (AMD EPYC).", "HSE06-D3(BJ) single point in our DFT code, with a search for lower electronic states (108 atoms): 20 s on one H200.", "ωB97M-V single point in our DFT code, with a search for lower electronic states (108 atoms): 36 s on one H200.", "HSE06-D3(BJ) single point in our DFT code, with a search for lower electronic states (125 atoms): 25 s on one H100.", "ωB97M-V single point in our DFT code, with a search for lower electronic states (125 atoms): 58 s on one H100.", "search for a molecule's low forms with the learned potential OrbMol-v2 (17 atoms): 43 s on 8 vCPUs (AMD EPYC).", "r²SCAN+rVV10 relaxation of a molecule in our DFT code, with the learned potential OrbMol-v2 choosing the steps (17 atoms): 22 s on 16 vCPUs (AMD EPYC).", "r²SCAN+rVV10 single point of a molecule in our DFT code, with a search for lower electronic states (17 atoms): 51 s on 8 vCPUs (AMD EPYC).", "rev-vdW-DF2 single point of a molecule in our DFT code, with a search for lower electronic states (17 atoms): 31 s on 8 vCPUs (AMD EPYC).", "RPBE single point of a molecule in our DFT code, with a search for lower electronic states (17 atoms): 18 s on 8 vCPUs (AMD EPYC).", "HSE06-D3(BJ) single point of a molecule in our DFT code, with a search for lower electronic states (17 atoms): 17 s on one H200.", "ωB97M-V single point of a molecule in our DFT code, with a search for lower electronic states (17 atoms): 19 s on one H200."]}